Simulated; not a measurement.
{"material": "amorphous Co₈₂Zr₁₈", "nominal_atomic_percent": {"Co": 82.0, "Zr": 18.0}, "how_its_cells_were_made": "The learned potential PET-OMat-S 1.0 cooled 4 melts of about 100 atoms (starting temperature 1800 to 1900 K) at 14 to 15 K/ps, with its pressure corrected to DFT's, to 45% of their starting temperature, and then to 300 K in a few ps. VASP, in r²SCAN at one k-point, with collinear spin from a ferromagnetic start, then relaxed each glass's atoms and volume at 0 K. So fast a quench leaves more disorder than a real glass has, and the composition may really crystallise or unmix.", "cell": "Number 2 of 4. One cell's values scatter about the glass's.", "atoms_in_the_cell": {"Co": 82, "Zr": 18}, "structure": {"method": "A learned potential's quench, relaxed in r²SCAN by VASP.", "cubic_cell_side_angstrom": 10.872, "positions_angstrom": {"Co": [[5.35, 3.08, 1.49], [2.16, 0.67, 7.81], [2.5, 3.14, 8.0], [7.31, 1.83, 1.45], [7.34, 10.65, 2.47], [4.51, 0.79, 10.66], [2.91, 3.04, 3.93], [6.38, 10.78, 8.65], [3.92, 3.16, 10.27], [0.53, 8.44, 5.75], [0.96, 6.12, 10.23], [3.42, 0.56, 3.92], [1.41, 9.39, 7.92], [0.28, 2.22, 7.24], [6.51, 10.51, 0.21], [4.37, 1.7, 8.33], [8.79, 9.37, 6.03], [2.04, 10.0, 10.31], [2.44, 1.36, 10.02], [4.69, 7.05, 8.11], [9.7, 5.1, 0.21], [2.03, 5.42, 3.69], [4.12, 9.34, 0.37], [7.4, 8.5, 4.36], [6.33, 6.21, 4.19], [7.01, 6.6, 8.77], [1.08, 6.18, 5.79], [9.97, 9.01, 7.91], [9.29, 2.71, 10.62], [3.25, 5.34, 9.84], [5.66, 10.25, 4.11], [6.95, 8.6, 7.51], [8.78, 8.91, 1.86], [0.3, 2.57, 4.67], [4.18, 6.77, 3.14], [1.26, 9.63, 3.5], [4.17, 2.91, 5.99], [3.11, 2.06, 1.53], [8.38, 4.84, 4.98], [2.68, 7.75, 6.89], [8.55, 0.18, 7.59], [3.71, 9.24, 3.08], [6.56, 6.35, 6.46], [4.97, 0.25, 1.99], [0.4, 5.44, 1.87], [6.41, 2.02, 7.03], [1.31, 1.14, 3.24], [8.17, 0.11, 4.52], [6.23, 4.04, 5.54], [1.21, 3.39, 2.42], [9.18, 0.35, 0.98], [6.63, 10.63, 6.25], [0.37, 8.46, 9.93], [2.24, 1.6, 5.75], [5.68, 4.95, 10.55], [5.92, 8.46, 9.84], [0.3, 7.17, 3.52], [2.29, 5.55, 7.87], [8.04, 4.61, 9.54], [1.7, 3.95, 5.93], [4.79, 4.29, 3.6], [2.45, 7.73, 4.41], [7.16, 3.95, 3.2], [9.46, 6.66, 9.25], [8.24, 0.71, 9.86], [8.99, 2.5, 8.26], [2.67, 7.66, 9.44], [9.75, 8.93, 3.96], [0.64, 1.23, 0.98], [2.54, 10.68, 1.61], [10.04, 0.28, 3.15], [4.58, 6.95, 0.12], [10.62, 4.83, 4.36], [7.61, 6.58, 0.24], [0.57, 7.13, 7.97], [7.78, 4.45, 7.33], [0.13, 9.71, 1.14], [10.15, 7.37, 0.79], [4.45, 0.5, 6.24], [7.6, 4.19, 0.94], [2.62, 9.9, 5.69], [5.92, 5.63, 1.89]], "Zr": [[10.73, 0.47, 9.33], [8.74, 2.41, 5.62], [6.07, 8.32, 1.97], [5.16, 4.41, 8.06], [2.07, 7.77, 1.43], [9.59, 2.89, 2.4], [1.03, 3.49, 10.53], [9.19, 6.94, 6.2], [3.83, 5.59, 5.62], [8.62, 6.27, 2.77], [8.45, 8.97, 9.99], [4.05, 9.75, 8.4], [6.53, 2.43, 9.84], [3.29, 4.81, 1.49], [0.04, 0.05, 5.8], [10.51, 4.61, 7.81], [4.95, 8.39, 5.52], [5.89, 1.86, 4.05]]}}, "density": {"method": "The volume that VASP's r²SCAN gave after the learned potential's quench.", "known_error": "Against 31 measured amorphous metals it was 3% high on average, and its root-mean-square error in a change was 9%.", "g_per_cm3": 8.37}}